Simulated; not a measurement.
{"formula": "Zr9VO20", "space_group": "P1", "property": "magnetic ordering temperature, exchange couplings and magnons", "method": {"name": "r²SCAN+U (U = 1 eV on V) fit to collinear orders' energies, with a classical Monte Carlo", "program": "The DFT code and UppASD 6.0.2", "known_error": "On oxides and fluorides with a U it was mostly too low, and came within a quarter of the measured ordering temperature for 7 of 9 in our first test but only 1 of 11 in a second, where it gave 0.1 to 2 times the measured one, and it was far too high for a ferromagnetic iodide."}, "notes": ["These values belong to the calculated collinear order, which may well not be the real one, and another order would have others.", "The couplings are from the energies of collinear orders, with the relaxed crystal held. 14 runs were made, in cells of up to 60 atoms. The k-meshes have 16 to 18 points.", "The Curie–Weiss temperature is much rougher than an ordering temperature, and can have the wrong sign where couplings compete.", "A coupling's neighbours are the number of such pairs that an atom of its first site has, on average.", "With the same couplings, quantum spins S would have mean-field and Curie–Weiss temperatures (S + 1)/S times as large as these classical ones.", "With a U the couplings and magnons may still be too strong. Classical spins order too low, which can hide that in the temperature.", "The remaining notes are on the crystal's structure and ground state.", "r²SCAN+U can choose the wrong magnetic order, or give one to a crystal that really has none.", "A U can give moments to a compound with one d electron that really has none, as it does the metal SrVO₃, and VO₂, whose ions really pair."], "caution": "Some of these results are doubtful; see the notes after them.", "values": {"curie_temperature_K": 0.31, "mean_field_temperature_K": 0.57, "curie_weiss_temperature_K": 0.57, "model_keeps_the_order": true, "magnon_bandwidth_meV": 0.5, "spin_wave_stiffness_meV_Å2": 1.0, "exchange_stiffness_pJ_per_m": 0.0, "mean_spins_with_what_they_induce_μB": {"V": 1.0}, "chief_couplings": [{"pair": "V–V", "distance_Å": 6.43, "neighbours": 2, "J_meV": 0.02}, {"pair": "V–V", "distance_Å": 6.94, "neighbours": 2, "J_meV": 0.04}, {"pair": "V–V", "distance_Å": 7.91, "neighbours": 2, "J_meV": 0.01}, {"pair": "V–V", "distance_Å": 8.3, "neighbours": 2, "J_meV": 0.0}]}, "structure": {"cell": {"a": 6.427, "b": 6.939, "c": 8.3, "alpha": 80.92, "beta": 84.92, "gamma": 72.43}, "sites": [["Zr", "1a", 0, 0, 0], ["Zr", "1a", 0.0318, 0.4813, 0.9491], ["Zr", "1a", 0.2327, 0.2732, 0.5598], ["Zr", "1a", 0.3909, 0.594, 0.2152], ["Zr", "1a", 0.4432, 0.0791, 0.1481], ["Zr", "1a", 0.5786, 0.4105, 0.8057], ["Zr", "1a", 0.616, 0.8955, 0.7501], ["Zr", "1a", 0.7966, 0.1853, 0.4125], ["Zr", "1a", 0.8362, 0.6796, 0.3468], ["V", "1a", 0.1647, 0.7742, 0.6116], ["O", "1a", 0.0112, 0.8168, 0.8068], ["O", "1a", 0.0296, 0.6595, 0.1347], ["O", "1a", 0.1173, 0.0344, 0.4837], ["O", "1a", 0.1146, 0.2124, 0.1082], ["O", "1a", 0.1905, 0.6266, 0.431], ["O", "1a", 0.2198, 0.4663, 0.7364], ["O", "1a", 0.3006, 0.051, 0.7471], ["O", "1a", 0.3212, 0.8562, 0.054], ["O", "1a", 0.4003, 0.4161, 0.0213], ["O", "1a", 0.42, 0.2582, 0.34], ["O", "1a", 0.4631, 0.692, 0.6561], ["O", "1a", 0.5148, 0.8125, 0.3076], ["O", "1a", 0.596, 0.2236, 0.6202], ["O", "1a", 0.6412, 0.0562, 0.9395], ["O", "1a", 0.7165, 0.4556, 0.2483], ["O", "1a", 0.7084, 0.6231, 0.8981], ["O", "1a", 0.8078, 0.0145, 0.2203], ["O", "1a", 0.8095, 0.8597, 0.5361], ["O", "1a", 0.9042, 0.2719, 0.8514], ["O", "1a", 0.9103, 0.41, 0.5064]], "relaxed_in": "r²SCAN+U (U = 1 eV on V)", "starting_structure": "a calculated one from the Alexandria database"}, "ground_state": {"method": "r²SCAN+U", "program": "dft", "energy_above_hull_meV_per_atom": 48, "magnetic_order": "ferromagnetic", "kind_of_order_is_decided_in_this_method": false}, "notes_on_the_results": {"notes": ["They are fitted to E = −Σ J e·e over pairs of unit vectors, so a positive J favours parallel spins. There are 4 couplings, out to 8.3 Å, which take in those of longer bonds. The fit misses the energies by 0.00 meV per spin, where those energies span 0.13 meV per spin.", "All of one atom's couplings add up to: V +0.15 meV.", "In the model this order is stable against every small turn, so no spiral, canting or other order lies lower.", "In one direction its order has next to no stiffness, since its layers or chains are hardly coupled or since couplings cancel, and a lone layer or chain of such spins never quite orders. So the Monte Carlo's figure is only an estimate: the temperature at which the order spreads across the finite sample that was simulated, or across one of its layers. Whether and where the real crystal orders would depend on its anisotropy and on quantum fluctuations, which are left out.", "The magnons are from linear spin-wave theory without anisotropy. Their stiffness is the geometric mean of three principal values that run from 0.11 to 5.0 meV Å².", "The remaining notes are on the crystal's structure and ground state.", "The magnetic order is undecided, since the lowest states are too close to rank with confidence."]}, "run_times": {"this_property": ["r²SCAN+U single point, 14 runs (60 atoms, spin-polarised): from 34 s (16 k-points) to 48 s (18 k-points) on 16 vCPUs (AMD EPYC), summing to 9.5 min.", "UppASD, classical Heisenberg Monte Carlo temperature scan with the model's ground state and spin waves (1 spin and 4 couplings per cell, supercells of some thousands of spins): 21 s on 16 vCPUs (AMD EPYC).", "Together these used 2.6 vCPU-hours."]}}